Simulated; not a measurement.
{"formula": "LaBr3", "space_group": "P6_3/m", "property": "the gap and the moments in a hybrid functional", "method": {"name": "a hybrid functional, starting from the crystal as relaxed in r²SCAN+rVV10", "program": "dft", "settings": {"hybrid": "PBE0"}, "run_in": "PBE0", "as_run": ["The DFT code calculated the crystal as relaxed in r²SCAN+rVV10, with no atom moved, in PBE0, which has 25% exact exchange at every range, with the rest of exchange and correlation from PBE."], "in_general": "Bands and any moments are made self-consistent in the hybrid from the ground state's magnetic order, with atoms held and without spin–orbit coupling. The less a crystal screens, the more exact exchange it needs. In our tests against 125 nonmagnetic solids' measured gaps, HSE06 was mostly nearer where PBE0 gave under 5 eV, which averaged 0.5 too wide. PBE0 was nearer above. Beyond 6.5 eV both fell short. The DFT code gives the levels and the moments, and our own scripts find the band edges among them."}, "notes": ["The DFT code calculated the crystal as relaxed in r²SCAN+rVV10, with no atom moved, in PBE0, which has 25% exact exchange at every range, with the rest of exchange and correlation from PBE."], "values": {"band_gap_by_PBE0_in_eV": 5.37}, "structure": {"cell": {"a": 7.964, "c": 4.509}, "sites": [["La", "2c", "1/3", "2/3", 0.25], ["Br", "6h", 0.3841, 0.086, 0.25]], "relaxed_in": "r²SCAN+rVV10", "starting_structure": "a measured one from the Crystallography Open Database"}, "notes_on_the_results": {"notes": ["Band gap (PBE0): 5.37 eV, direct, at Γ. r²SCAN+rVV10's own gap is 3.61 eV, and direct."]}, "run_times": {"this_calculation": ["PBE0 single point with band energies (8 atoms, 36 k-points, bands at 3 k-points): 11 s on 16 vCPUs (AMD EPYC)."]}}